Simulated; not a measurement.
{"formula": "CaCo2Ge2", "space_group": "I4/mmm", "property": "dilute substitutional solute", "of": {"solute": "B", "on_the_site_of": "Ge"}, "method": {"name": "r²SCAN supercell, relaxed in a fixed cell and corrected for its strain", "program": "dft", "known_error": "In pure non-magnetic metals, plain r²SCAN missed 22 measured heats of solution by 0.13 eV on average and up to 0.5, 32 changes of volume by 0.6 Å³ and up to 3.8, with transition metals' the worst, and 18 bindings with a vacancy by 0.07 eV and up to 0.2, and all three heats at saturation were 0.3 to 0.7 eV too high; no compound was checked; no magnet was checked in this functional."}, "notes": ["One atom of B took the place of one of Ge in an antiferromagnetic supercell of 80 atoms that repeats every 11.2 Å, and the atoms were relaxed in the fixed cell."], "caution": "The crystal's structure or ground state is in some doubt; see the notes after the results.", "structure": {"cell": {"a": 3.946, "c": 10.279}, "sites": [["Ca", "2a", 0, 0, 0], ["Co", "4d", 0, 0.5, 0.25], ["Ge", "4e", 0, 0, 0.368]], "relaxed_in": "r²SCAN", "starting_structure": "a calculated one from the Materials Project"}, "values": {"replaces": "Ge", "heat_of_solution_from_its_element_eV": 0.18, "chemical_potential_of_the_replaced_atom_for_that_heat_from_its_element_eV": -0.48, "heat_of_solution_at_saturation_eV": 0.75, "change_of_volume_Å3_per_solute_atom": -9.3}, "ground_state": {"method": "r²SCAN", "program": "dft", "energy_above_hull_meV_per_atom": 0, "magnetic_order": "antiferromagnetic", "kind_of_order_is_decided_in_this_method": false}, "notes_on_the_results": {"notes": ["Its heat of solution on Ge is 0.18 eV, counted from α-rhombohedral B (space group R-3m). That is for the growth of the host that favours the solute most, with a chemical potential, counted from the element at 0 K, of −0.48 eV for Ge, in equilibrium with elemental Co and solid CaGe from the Materials Project. At saturation the heat on Ge is 0.75 eV, with chemical potentials, counted from the elements at 0 K, of −0.57 eV for B and −0.48 eV for Ge, in equilibrium with elemental Co, solid CaGe from the Materials Project and solid CoB from the Materials Project. The higher the heat at saturation, the less dissolves there. The other elements' sites weren't calculated, and may be cheaper.", "Relaxing moves the nearest atoms: 4 Co by 0.12 Å inwards; 1 Ge by 0.06 Å outwards. The B ends 0.49 Å off the site, and as nearest neighbours has 4 Co at 1.98 Å, 4 Ca at 3.26 Å and 1 Ge at 3.27 Å. By the cell's stress and the host's bulk modulus, each atom of B would shrink the crystal by 9.3 Å³, or 58% of a mean atom's volume. For the fixed cell's strain, 0.01 eV has been taken off its energy there. The B has next to no moment.", "No site between the atoms was calculated, and B usually prefers one in a metal. The cell was relaxed again after the B had been pushed 0.3 Å off its place, so that no symmetry could hold it. That gained no more than 0.02 eV. A lower form may still have been missed. Zero-point motion and the entropy of vibrations are left out.", "The remaining notes are on the crystal's structure and ground state.", "The magnetic order is undecided, since the lowest states are too close to rank with confidence. DFT often gives a metal weak moments that the real one lacks, so this one's may not be real."]}, "run_times": {"this_property": ["Choice of a supercell: 4 s on 16 vCPUs (AMD EPYC).", "r²SCAN single point, 5 runs (spin-polarised): from 16 s (10 atoms, 1,176 k-points) to 20 min (80 atoms, 147 k-points) on 16 vCPUs, summing to 22 min.", "r²SCAN relaxation in a fixed cell, 3 runs (80 atoms, 16 k-points, spin-polarised): from 3.6 min (4 steps) to 6.2 min (5 steps) on 16 vCPUs (Intel Xeon), summing to 14 min.", "Together these used 9.6 vCPU-hours.", "Its runs, timed or not, include those on the perfect crystal, but not any shared ones behind its elements' energies and its competing phases."]}}